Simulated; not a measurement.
{"formula": "AuSn2Te", "space_group": "R3m", "property": "plasma frequency and Fermi velocity", "method": {"name": "r²SCAN+rVV10", "program": "The DFT code and BoltzTraP2 26.3.1", "known_error": "In our tests on 28 metals, its plasma frequencies missed the measured ones by 13% in the median and were mostly too high, most of all in the magnets Fe and FeSn, at 1.7 and 2.6 times the measured."}, "notes": ["BoltzTraP2 interpolated the bands from 213 irreducible k-points. The sums over the Fermi surface are at 300 K, without spin–orbit coupling. The plasma frequency is Drude's, unscreened. All electrons are taken to have one mean free path λ, which isn't calculated. Correlations that make electrons heavier are left out."], "values": {"plasma_frequency_eV": 6.07, "rms_fermi_velocity_1e5_m_per_s": 9.89, "resistivity_times_mean_free_path_1e-16_ohm_m2": 13.8, "lowest_plasma_frequency_eV": 5.91, "highest_plasma_frequency_eV": 6.39, "resistivity_times_mean_free_path_along_best_axis_1e-16_ohm_m2": 12.9, "resistivity_times_mean_free_path_along_worst_axis_1e-16_ohm_m2": 14.2}, "structure": {"cell": {"a": 4.022, "c": 22.499}, "sites": [["Au", "3a", 0, 0, 0], ["Sn", "3a", 0, 0, 0.4055], ["Sn", "3a", 0, 0, 0.595], ["Te", "3a", 0, 0, 0.17]], "relaxed_in": "r²SCAN+rVV10", "starting_structure": "a calculated one from the Alexandria database"}, "ground_state": {"method": "r²SCAN+rVV10", "program": "dft", "energy_above_hull_meV_per_atom": 107, "magnetic_order": "none"}, "notes_on_the_results": {"notes": ["The plasma frequency is 5.91 eV in the ab plane and 6.39 along c, with a root mean square of 6.07. On their own k-mesh, these sums have 0.38 states per eV and atom at the Fermi level.", "The resistivity times λ is 14.2 × 10⁻¹⁶ Ω m² in the ab plane and 12.9 along c, with a harmonic mean of 13.8."]}, "run_times": {"this_property": ["r²SCAN+rVV10 single point with band energies, 2 runs (4 atoms, 500 k-points): 14 s (bands at 98 k-points) and 17 s (bands at 213 k-points) on 4 vCPUs (Intel Xeon).", "r²SCAN+rVV10 single point with band energies (4 atoms, 500 k-points, bands at 320 k-points): 20 s on 16 vCPUs (Intel Xeon).", "BoltzTraP2, band interpolation and Boltzmann transport, 2 runs (4 atoms, 3 bands): 12 s (98 irreducible k-points) and 13 s (213 irreducible k-points) on 4 vCPUs (AMD EPYC).", "Together these used 9.1 vCPU-minutes."]}}